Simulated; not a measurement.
{"formula": "Na3Cd3OsO8", "space_group": "R-3m", "property": "Bader charges", "method": {"name": "r²SCAN, with Bader's analysis of the density", "program": "our DFT code", "known_error": "In our tests on over 100 crystals, our DFT code's and VASP's mean charges of an element differed by 0.01 e in the median, and by about 0.3 e at most, in perchlorates, where our DFT code's match a calculation with all the electrons."}, "notes": ["Sites are numbered by element in the order of the structure's list, and are given only where an element's atoms differ by 0.05 e or more.", "A Bader charge is not an oxidation state: in a salt it's usually smaller, and in an alloy it also counts how the atoms share the space.", "Our own script averages the atoms' charges, and gives any maximum of the density on a bond between two like atoms of a non-metal or metalloid to those atoms.", "Electrons between the atoms, as in an electride, count as an atom's unless the density has a maximum there.", "The values leave out spin–orbit coupling.", "The remaining notes are on the crystal's structure and ground state.", "Without a U, r²SCAN can turn an insulating oxide or halide with moments into a metal.", "The magnetic orders were compared without spin–orbit coupling, which is strong on Os, and can change which is lowest.", "r²SCAN can give a metal moments that are too large, or that the real one lacks, and can choose the wrong order."], "caution": "The crystal's structure or ground state is in some doubt; see the notes after the results.", "structure": {"cell": {"a": 6.657, "c": 15.99}, "sites": [["Na", "9d", 0.5, 0, 0.5], ["Cd", "9e", 0.5, 0, 0], ["Os", "3a", 0, 0, 0], ["O", "6c", 0, 0, 0.2664], ["O", "18h", 0.1347, 0.8653, 0.0682]], "relaxed_in": "r²SCAN", "starting_structure": "a calculated one from the Alexandria database"}, "values": {"mean_charges_e": {"Na": 0.88, "Cd": 1.28, "Os": 2.68, "O": -1.15}, "charges_of_unlike_sites_e": {"O1": -1.22, "O2": -1.12}, "mean_basin_volumes_Å3": {"Na": 8.2, "Cd": 15.7, "Os": 9.4, "O": 14.9}}, "ground_state": {"method": "r²SCAN", "program": "our DFT code", "energy_above_hull_meV_per_atom": 44, "magnetic_order": "ferromagnetic"}, "notes_on_the_results": {"notes": ["The basins leave out 2% of the cell, where the density is under 0.001 electrons per bohr³.", "The remaining notes are on the crystal's structure and ground state.", "The Os ions lie on a symmetry axis and, by a rough count from the net moment, may have their d level partly filled. Uniform strains that split it led to no clearly lower state, but no run started from a Jahn–Teller distortion that alternates from ion to ion. So r²SCAN could have missed a gap that needs such a distortion, or an order of the orbitals or charges.", "The ground state's Fermi level lies about 0.3 eV above a gap of about 0.9 eV, with 1 electron between them for every 15 atoms."]}, "run_times": {"this_property": ["Our DFT code, r²SCAN single point with Bader charges (15 atoms, 8×8×8 k-mesh, spin-polarised): 65 s on 16 vCPUs (Intel Xeon)."]}}